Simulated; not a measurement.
{"film": "Ru", "face": "Ru(10-15)", "precursor": "Ru(EtCp)2", "co_reactants": ["N2H4"], "abbreviations": {"EtCpH": "1-ethylcyclopentadiene, C7H10", "EtCp": "ethylcyclopentadienyl, C7H9"}, "about": "A calculated cycle of thermal atomic layer deposition (ALD), in growth on one face of the film itself, so it says nothing of nucleation on another material. Its values are calculated, and use a measurement only where they say so. The precursor and the process may never have been tried, and volatility wasn't calculated. * marks an adsorbed species, (g) a gas and (s) a solid. Formulas show which atoms are joined, and no multiple bonds.", "caveat": "In rev-vdW-DF2's tests of this slab with Cl, CO and an adatom, a finer k-mesh than the energies' moved an energy of adsorption by up to 0.01 eV (0.6%), a wider cell (where the site was the same) by 0.01 eV (0.6%), and more held layers by 0.13 eV (7.0%), where the percentages are of those energies' mean size.", "series": ["Thermal ALD on Ru(10-15) with N2H4, in which the metal's precursor changes", "Thermal ALD on Ru(10-15) from Ru(EtCp)2, in which the co-reactant changes", "Thermal ALD from Ru(EtCp)2 and N2H4, in which the film or its face changes"], "conditions": "Ru(EtCp)2 at 10 Pa for 2 s, then N2H4 at 100 Pa for 10 s, each followed by 5 s in vacuum.", "method": {"slab": "The slab was cut from the crystal at rev-vdW-DF2's lattice (a = 2.711, c = 4.276 Å), and is 7.2 Å thick, with its lowest 50% of atoms held. It has narrow (0001) terraces, between steps of both close-packed sorts.", "dft": "Plane-wave PAW DFT in our DFT code. Each adsorbed fragment and each step was calculated alone on a slab about 11 to 14 Å wide. Learned potentials proposed poses and paths, and rev-vdW-DF2 gave the structures and the adsorbates' harmonic vibrations. r²SCAN+rVV10, optB88-vdW and RPBE are single points on those. optB88-vdW is close kin to rev-vdW-DF2, so their agreement shows little. RPBE has no dispersion, and can leave a molecule unbound on those structures, which acts as a false barrier to its landing, so its kinetics means little for bulky precursors.", "network": "The steps were listed by rule: the loss of each ligand, the scissions of small fragments, chosen transfers of H and of ligands, and the ways to volatile products. A step outside that list may be faster. A metal complex or silane that any of our cycles doses is taken only in the pose in which it lands, even where a step makes it on the face. Some have a form that is lower by 0.2 to about 2 eV, so such a step can be far too slow. A larger ligand breaks down only by the one or two routes that a rough search with the learned potential PET-MAD found easiest, and takes H in one order. That choice matters: for one Ru precursor, adding other cycles' carbon fragments cut the growth 7 to 600 times, and the precursor's own deposition thousands of times.", "rates": "Harmonic transition-state theory, on the adsorbates' own modes less a saddle's lowest, with those under 50 cm⁻¹ raised to that, and ideal gases with their full entropy. There's no tunnelling, and equivalent paths count once. Diffusion and a molecule's landing in its adsorbed state are assumed to have no barrier. An atom joins or leaves a solid, with no barrier, as a bare adatom. On a flat face a lone one usually lies well above the solid, so the last ligand may leave more easily at a real step or island. A metal atom can also do so with one of the face's O, as at a kink, and in a further run with one halogen. Either can give etching, which may or may not be real. Where DFT's layers of a compound film's own elements, or of Al or Zn, gather into islands, atoms also pass straight between those and the solids, which can speed etching as well as growth, though a step's values are a lone adatom's. Other atoms first have to leave theirs.", "simulation": "Our own mean-field rate equations, with 15 sites a nm² and nothing fitted to measurements, ran from the clean face for up to 100 cycles. Residues can go on building up for thousands, so even a growth that isn't marked as still changing may later fall, or stop. By-products never return, one with a metal, Si or B but no C or H leaves no faster than its vapour pressure in that functional allows (where it isn't also a reactant, and the calculated solids and 100 Pa of O2 can make it up; RPBE's is often many powers of ten above the others', and can give false etching), and the face keeps its structure. In a cycle, residues stay on top and block the face, and a solid that their chemical potentials favour is only noted. The precursor was also run by itself, on the steps that all its cycles on this face share, and once more with its metal's carbides, nitrides, oxides and phosphides free to grow and one atomic layer of the film within reach. Any carbon of its own can also become graphite, with no barrier, in a third such run, and in no other. In those three its own O, and its N except on a nitride, are crowded as its other fragments are. No other solid has a surface of its own, so the model can miss the growth of an oxide that ends a real window. The cycles ended sooner only where they repeated exactly, or were very slow to integrate. Any others are marked as still changing if their deposit varied by over 5% plus 0.005 atoms a nm² in the last 30, unless they swing. A swing's mean can depend on the time steps. Bare foreign adatoms that are under 1e-20 a site name no solid, unless the face also holds islands of them, or bare carbon chains.", "crowding": "A fragment's binding weakens as in DFT's layers of it, or of one with the same two or more atoms other than H, and steeply beyond the densest, which a small cell can make too sharp for a large ligand. Any other, and NH3, is raised by the layer's spreading pressure times its van der Waals footprint, and if it's volatile by at most its binding. Any attraction in DFT's layers is left out, unless single atoms gather into islands. A gas with a calculated vapour pressure counts as volatile above 1e-4 Pa, a sharp switch that can itself start or stop the growth. Only this cycle's own layers lend their curves, so another cycle on this face may crowd the same fragment differently. A molecule that may lie on top of the layer takes almost no room, so one that evaporates slowly can pile up past a layer. A metal complex's saddle is raised as its reactants are, and any other by the mean of its two sides. There are no hydrogen bonds between unlike species, so NH3 and H2O are hindered too much. In 5678 of our rev-vdW-DF2 calculations of a fragment or a saddle in a layer of another, made after this rule was chosen, the mean rise was 0.52 eV, and 0.80 eV by this rule, whose mean error was 0.50 eV (77% of the rises' mean size). 40% of those layers were of O, CO, Cl or F, and 75% on pure metals. A full layer can jam, since a step's products need their whole size in it, which can give a false lack of growth. Growth can be very sensitive to those sizes: making one residue 7% smaller cut one cycle's a hundredfold, and giving fragments that differ only in H their own sizes, in place of one, moved some onsets by over 200 K, in several functionals alike. The model also assumes that H crowds only H, that bare metal atoms crowd only each other, that a co-reactant's own O, N, halogen, Si, B, Al or Zn species crowd only each other (but for O beside a halide or oxide precursor), and that all the rest crowd each other. In DFT's layers those groups do crowd each other. The assumption stands in for a real layer's defects and for reactions on top of it, so the groups' amounts can add up to more than a real face holds. One further run has a single group. Where a layer was calculated in two cells, and its lone fragment binds more strongly in the wider one than in the narrower, that gain is left out, as is any smaller repulsion."}, "checks_against_measurements": ["This model missed our pass mark against published processes (70% of each outcome right, and temperatures within 50 K, better than guessing their median and 75% in order). So did an earlier version, whose cases guided its changes. It ran at its own doses, on flat faces, and is fitted to no case, but wasn't built blind to any. Growth counted, self-limited or not, at any temperature that the paper tried, unless one foreign solid stayed favoured. The figures are rev-vdW-DF2's. Its new cases are too few for a pass. Of 6 processes that grew the metal, it grew it in 3, but all of those are just old cases with one more dose. In 6 that grew an oxide or a nitride, it grew no metal, but nothing else either. For 7 precursors, its temperatures of decomposition were a mean 219 K from the published ones (42% of the absolute temperature; +162 K with its sign), or 120 K (23%; +40 K) if their carbon can become graphite, against 85 K for guessing their median. Many of the published ones are only upper bounds, and one is disputed. On the old cases, which are no test of the changes, it grew the metal in 19 of the 24 that did (RPBE in 4, and rev-vdW-DF2 in 2 if every adsorbate crowds every other), and wrongly in 3 of the 11 that didn't. It was off by 78 K (16%; +58 K) in 18 lowest reported temperatures of growth, against 47 K for guessing, and by 267 K (50%; +255 K) in 8 of decomposition, or 126 K (24%; +37 K) with graphite, against 86 K. Temperatures outside 50 to 650 °C count as those ends, and without graphite 9 of the 15 precursors didn't decompose below 650 °C. Most of the processes that grew the metal burn the ligands of Ru, Rh or Ir, and none confirms the model's growth from a chloride, or of a silicide or an aluminide.", "Against the tabulated enthalpies of 26 whole reactions of 12 precursors (halides, carbonyls and RuO₄), for each molecule of precursor, the mean absolute error was 1.57 eV (47% of the mean size) in rev-vdW-DF2, 1.59 (47%) in r²SCAN+rVV10, 1.94 (57%) in optB88-vdW and 1.76 (52%) in RPBE. Every one was too far uphill in every method, so the methods' spread doesn't show this error. VASP repeated three of them in all but RPBE, and was a further 0.05 to 0.36 eV uphill (2% to 13% of the error). In rev-vdW-DF2, 93 differences between them of over 0.3 eV (5.1 on average) were 15% off, and 95% had the right sign. So rev-vdW-DF2 missed our pass mark (0.5 eV and 15%). For 3 that burn two precursors' ligands, the mean absolute error was 5.53 eV (8.9% of the mean size) in rev-vdW-DF2, 4.46 (7.1%) in r²SCAN+rVV10, 5.67 (9.1%) in optB88-vdW and 4.88 (7.8%) in RPBE. So rev-vdW-DF2 missed our pass mark (the same).", "Against 15 barriers of small molecules on Ru, Rh, Ir and NiAl, derived from measurements (three are those of functionals that match molecular beams, one of them RPBE), the mean absolute error was 0.41 eV (46% of the mean size) in rev-vdW-DF2, 0.50 (55%) in r²SCAN+rVV10, 0.35 (39%) in optB88-vdW and 0.16 (18%) in RPBE. On average rev-vdW-DF2 put the 7 from the gas 0.56 eV (77%) too low, the 5 splittings on the surface 0.29 eV (31%) too low and the 3 recombinations 0.28 eV (22%) too high. In rev-vdW-DF2, 29 differences between them of over 0.2 eV (0.87 on average) were 58% off, and 86% had the right sign. So rev-vdW-DF2 missed our pass mark (0.2 eV and 25%, with differences under 50% off and 85% right in sign). RPBE met it. Trends between faces are barely tested. No measured case had a halogen, a precursor or a large ligand, or was on Mo or a silicide.", "Against 9 binding energies of H, O and small molecules on Ru, Rh and Ir, derived from measurements, the mean absolute error was 0.33 eV (29% of the mean size) in rev-vdW-DF2, 0.49 (43%) in r²SCAN+rVV10, 0.33 (29%) in optB88-vdW and 0.29 (25%) in RPBE. In rev-vdW-DF2, all of them were too strong. RPBE's error is mostly that of NH₃ and two alkanes, which it binds too weakly or not at all. In rev-vdW-DF2, 7 differences between them of over 0.2 eV (0.61 on average) were 25% off, and 100% had the right sign. So rev-vdW-DF2 missed our pass mark (0.2 eV and 25%, with differences under 50% off and 85% right in sign). Trends between faces are barely tested. No measured case had a halogen, a precursor or a large ligand, or was on Mo or a compound."], "this_network": {"fragments": 55, "steps": {"with a saddle": 75, "with no saddle on their lowest proposed path": 1}, "layers": 12}, "how_steps_are_given": "Each functional's list is the reaction energy and the barrier (electronic, in eV), and log10 of the rate constant per second at 200, 300 and 400 °C. All are for the bare face, and count from reactants that lie apart, so crowding changes them. A rate is the constant times each reactant's coverage, and a landing's is for one site at its dose's pressure. The bonds and the prefactor are rev-vdW-DF2's, and the prefactor goes with the electronic barrier at 300 °C. The lists of fastest steps rank only scissions, chosen transfers and desorption, and not additions or most other reverse steps, which may be faster.", "cycle": {"simulation": "rev-vdW-DF2's at 425 °C", "outcome": "self-limited growth", "its last cycle's balance for each Ru atom, to two figures, without traces but with side reactions, which an endless supply of gas can make huge": "Ru(EtCp)2(g) + 5.8e+07 N2H4(g) → Ru(s) + 0.24 C2H4(g) + 0.22 NHNH(g) + 14 HCN(g) + 1.2e+08 H2(g) + 5.8e+07 N2(g) + 230000 NH3(g)", "route": "One closed route along that cycle's net flows, for one unit of Ru. Others run beside it, so its net reaction needn't be the balance.", "net": {"reaction": "Ru(EtCp)2(g) + 7 N2H4(g) → Ru(s) + 14 HCN(g) + 16 H2(g)", "electronic energy, and free energy at 200, 300 and 400 °C with each gas at 1 bar, in eV": {"rev-vdW-DF2": [17.55, -1.75, -4.85, -7.99], "r²SCAN+rVV10": [20.0, 0.7, -2.4, -5.54], "optB88-vdW": [16.06, -3.24, -6.34, -9.48], "RPBE": [14.73, -4.57, -7.67, -10.82]}, "agreement": "The functionals agree on the sign at 300 °C, where they differ by up to 5.27 eV, or 99% of its mean size.", "by_other_methods": {"about": "Enthalpy at 298 K, partly from measurement. The gases and the solid's free atoms are in each method, in Gaussians, with rev-vdW-DF2's vibrations. The atoms condense by their elements' measured enthalpies of sublimation (CRC Handbook, 2000), and a compound forms from its elements in rev-vdW-DF2. It has no spin–orbit coupling, whose lowering of a heavy atom would put deposition further downhill. No rate or simulation uses it. Against the tabulated enthalpies of 12 reductions of gaseous halides and oxides by H₂, the mean absolute error was 0.46 eV (20% of the mean size) in ωB97M-V, 0.55 (23%) in ωB97M(2) and 0.35 (15%) in CCSD(T). So ωB97M-V missed our pass mark (0.5 eV and 15%). On the 26 reactions by which the slabs' methods were checked, the mean absolute error was 0.72 eV (21% of the mean size) in ωB97M-V, 0.85 (25%) in ωB97M(2) and 0.32 (9.4%) in CCSD(T). On the 3 that burn ligands, the mean absolute error was 1.68 eV (2.7% of the mean size) in ωB97M-V, 1.68 (2.7%) in ωB97M(2) and 0.32 (2.1%) in CCSD(T) (on the 1 that gave a value). No scored case had Rh or Ir.", "enthalpy_at_25_°C_eV": {"CCSD(T)": 10.95, "ωB97M-V": 12.86, "ωB97M(2)": 12.14}}}, "doses": [{"dose": "Ru(EtCp)2", "sum": "Ru(EtCp)2(g) → Ru(s) + 2 CCHCHCC* + 7 H2(g) + 2 C2*", "steps": [{"step": "Ru(EtCp)2(g) → Ru(EtCp)2*", "rev-vdW-DF2": [-3.07, 0.0, 3.7, 3.6, 3.6], "r²SCAN+rVV10": [-3.64, 0.0, 3.7, 3.6, 3.6], "optB88-vdW": [-2.86, 0.0, 3.7, 3.6, 3.6], "RPBE": [0.29, 0.29, -2.3, -2.0, -1.7]}, {"step": "Ru(EtCp)2* → Ru(EtCp)* + (EtCp)*", "rev-vdW-DF2": [-2.4, 0.05, 11.9, 12.0, 12.1], "r²SCAN+rVV10": [-2.47, 0.08, 11.6, 11.8, 11.9], "optB88-vdW": [-2.44, 0.0, 12.5, 12.5, 12.5], "RPBE": [-2.67, 0.0, 12.5, 12.5, 12.5], "bonds_at_the_saddle": "Ru–C 2.56 Å", "log10_prefactor": 12.5}, {"step": "Ru(EtCp)* → Ru(cyclo[C(CH2CH3)CCHCHCH])* + H*", "rev-vdW-DF2": [0.14, 1.07, 3.3, 5.1, 6.4], "r²SCAN+rVV10": [0.1, 1.12, 2.7, 4.6, 6.0], "optB88-vdW": [0.19, 1.11, 2.8, 4.7, 6.0], "RPBE": [0.36, 0.91, 4.9, 6.5, 7.5], "bonds_at_the_saddle": "C–H 1.54 Å", "log10_prefactor": 14.5}, {"step": "Ru(cyclo[C(CH2CH3)CCHCHCH])* → Ru* + cyclo[C(CH2CH3)CCHCHCH]*", "note": "Its lowest proposed path only rose, with no saddle, so the barrier is a lower bound for that path.", "rev-vdW-DF2": [0.02, 0.75, 5.2, 6.6, 7.6], "r²SCAN+rVV10": [-0.03, 0.88, 3.9, 5.5, 6.6], "optB88-vdW": [0.11, 0.69, 5.8, 7.1, 8.0], "RPBE": [0.3, 0.53, 7.5, 8.5, 9.2], "log10_prefactor": 13.2}, {"step": "(EtCp)* → cyclo[C(CH2CH3)CCHCHCH]* + H*", "rev-vdW-DF2": [-0.24, 0.51, 9.3, 10.0, 10.4], "r²SCAN+rVV10": [-0.42, 0.42, 10.2, 10.7, 11.1], "optB88-vdW": [-0.11, 0.64, 7.9, 8.8, 9.5], "RPBE": [0.28, 0.92, 4.9, 6.3, 7.4], "bonds_at_the_saddle": "C–H 1.52 Å", "log10_prefactor": 14.4}, {"step": "cyclo[C(CH2CH3)CCHCHCH]* → cyclo[C(CHCH3)CCHCHCH]* + H*", "times": "2", "rev-vdW-DF2": [-0.33, 0.44, 9.3, 9.9, 10.4], "r²SCAN+rVV10": [-0.35, 0.49, 8.8, 9.5, 10.0], "optB88-vdW": [-0.29, 0.51, 8.5, 9.2, 9.8], "RPBE": [-0.22, 0.52, 8.4, 9.2, 9.8], "bonds_at_the_saddle": "C–H 1.55 Å", "log10_prefactor": 13.8}, {"step": "cyclo[C(CHCH3)CCHCHCH]* → cyclo[C(CHCH2)CCHCHCH]* + H*", "times": "2", "rev-vdW-DF2": [-0.62, 0.35, 9.3, 9.9, 10.3], "r²SCAN+rVV10": [-0.75, 0.33, 9.5, 10.1, 10.4], "optB88-vdW": [-0.54, 0.41, 8.7, 9.4, 9.9], "RPBE": [-0.53, 0.4, 8.8, 9.5, 9.9], "bonds_at_the_saddle": "C–H 1.18 Å", "log10_prefactor": 13.0}, {"step": "cyclo[C(CHCH2)CCHCHCH]* → cyclo[C(CHCH2)CCCHCH]* + H*", "times": "2", "rev-vdW-DF2": [0.04, 0.75, 6.5, 7.7, 8.6], "r²SCAN+rVV10": [0.08, 0.85, 5.5, 6.9, 7.8], "optB88-vdW": [-0.01, 0.73, 6.7, 7.9, 8.7], "RPBE": [-0.18, 0.58, 8.4, 9.2, 9.9], "bonds_at_the_saddle": "C–H 1.58 Å", "log10_prefactor": 14.3}, {"step": "cyclo[C(CHCH2)CCCHCH]* → cyclo[C(CHCH)CCCHCH]* + H*", "times": "2", "rev-vdW-DF2": [-0.21, 0.55, 8.3, 9.0, 9.6], "r²SCAN+rVV10": [-0.33, 0.56, 8.2, 9.0, 9.5], "optB88-vdW": [-0.04, 0.69, 6.8, 7.8, 8.5], "RPBE": [0.18, 1.0, 3.5, 5.1, 6.2], "bonds_at_the_saddle": "C–H 1.61 Å", "log10_prefactor": 13.9}, {"step": "cyclo[C(CHCH)CCCHCH]* → cyclo[C(CHC)CCCHCH]* + H*", "times": "2", "rev-vdW-DF2": [-0.24, 0.52, 8.7, 9.5, 10.1], "r²SCAN+rVV10": [-0.21, 0.54, 8.5, 9.4, 10.0], "optB88-vdW": [-0.22, 0.57, 8.2, 9.1, 9.7], "RPBE": [-0.32, 0.53, 8.6, 9.4, 10.0], "bonds_at_the_saddle": "C–H 1.69 Å", "log10_prefactor": 14.1}, {"step": "cyclo[C(CHC)CCCHCH]* → cyclo[CCCCHCH]* + CHC*", "times": "2", "rev-vdW-DF2": [0.1, 1.14, 1.8, 3.8, 5.2], "r²SCAN+rVV10": [0.02, 1.21, 1.1, 3.2, 4.7], "optB88-vdW": [0.14, 1.17, 1.5, 3.6, 5.0], "RPBE": [0.03, 1.13, 1.9, 3.9, 5.3], "bonds_at_the_saddle": "C–C 2.04 Å", "log10_prefactor": 13.8}, {"step": "cyclo[CCCCHCH]* → CCHCHCC*", "times": "2", "rev-vdW-DF2": [-1.17, 0.18, 11.5, 11.8, 12.0], "r²SCAN+rVV10": [-1.26, 0.2, 11.3, 11.7, 11.9], "optB88-vdW": [-1.15, 0.18, 11.6, 11.9, 12.1], "RPBE": [-1.08, 0.19, 11.5, 11.8, 12.0], "bonds_at_the_saddle": "C–C 1.91 Å", "log10_prefactor": 13.4}, {"step": "CHC* → C2* + H*", "times": "2", "rev-vdW-DF2": [-0.01, 0.74, 6.6, 7.8, 8.7], "r²SCAN+rVV10": [-0.11, 0.7, 7.0, 8.1, 8.9], "optB88-vdW": [0.04, 0.81, 5.8, 7.1, 8.1], "RPBE": [0.05, 0.81, 5.8, 7.1, 8.1], "bonds_at_the_saddle": "C–H 1.53 Å", "log10_prefactor": 14.3}, {"step": "2 H* → H2*, with no saddle by assumption", "times": "7", "note": "Many starts of H2* fell apart as they relaxed on the learned potential PET-MAD, so the simulation lets it split and rejoin with no saddle, beside any path that has one. DFT didn't test that.", "reaction_energy_eV": {"rev-vdW-DF2": 0.68, "r²SCAN+rVV10": 0.75, "optB88-vdW": 0.67, "RPBE": 0.64}}, {"step": "H2* → H2(g)", "times": "7", "rev-vdW-DF2": [0.61, 0.61, 7.9, 9.0, 9.7], "r²SCAN+rVV10": [0.76, 0.76, 6.3, 7.6, 8.5], "optB88-vdW": [0.55, 0.55, 8.5, 9.5, 10.1], "RPBE": [0.41, 0.41, 10.0, 10.7, 11.1], "log10_prefactor": 14.3}, {"step": "Ru* → Ru(s)", "reaction_energy_eV": {"rev-vdW-DF2": -0.42, "r²SCAN+rVV10": -0.42, "optB88-vdW": -0.39, "RPBE": -0.36}}]}, {"dose": "N2H4", "sum": "2 CCHCHCC* + 7 N2H4(g) + 2 C2* → 14 HCN(g) + 9 H2(g)", "steps": [{"step": "CCHCHCC* → CHCHC* + C2*", "times": "2", "rev-vdW-DF2": [-0.22, 0.94, 3.6, 5.3, 6.6], "r²SCAN+rVV10": [-0.36, 0.95, 3.5, 5.2, 6.5], "optB88-vdW": [-0.21, 0.94, 3.6, 5.3, 6.5], "RPBE": [-0.25, 0.97, 3.4, 5.1, 6.4], "bonds_at_the_saddle": "C–C 2.01 Å", "log10_prefactor": 13.6}, {"step": "N2H4(g) → N2H4*", "times": "7", "rev-vdW-DF2": [-2.04, 0.0, 5.2, 5.1, 5.1], "r²SCAN+rVV10": [-2.25, 0.0, 5.2, 5.1, 5.1], "optB88-vdW": [-2.0, 0.0, 5.2, 5.1, 5.1], "RPBE": [-1.19, 0.0, 5.2, 5.1, 5.1]}, {"step": "CHCHC* → CHC* + CH*", "times": "2", "rev-vdW-DF2": [-0.38, 1.29, 0.1, 2.4, 4.0], "r²SCAN+rVV10": [-0.46, 1.35, -0.6, 1.8, 3.5], "optB88-vdW": [-0.26, 1.34, -0.5, 1.9, 3.6], "RPBE": [-0.27, 1.31, -0.1, 2.2, 3.8], "bonds_at_the_saddle": "C–C 1.75 Å", "log10_prefactor": 13.7}, {"step": "N2H4* → NH2NH* + H*", "times": "7", "rev-vdW-DF2": [-0.56, 0.68, 8.0, 8.9, 9.6], "r²SCAN+rVV10": [-0.62, 0.74, 7.3, 8.3, 9.1], "optB88-vdW": [-0.52, 0.71, 7.6, 8.6, 9.3], "RPBE": [-0.41, 0.81, 6.7, 7.8, 8.6], "bonds_at_the_saddle": "N–H 1.53 Å", "log10_prefactor": 14.9}, {"step": "NH2NH* → NH2N* + H*", "times": "7", "rev-vdW-DF2": [-0.16, 1.19, 4.0, 5.9, 7.2], "r²SCAN+rVV10": [-0.21, 1.27, 3.2, 5.2, 6.6], "optB88-vdW": [-0.12, 1.23, 3.6, 5.6, 7.0], "RPBE": [0.03, 1.08, 5.2, 6.9, 8.1], "bonds_at_the_saddle": "N–H 1.37 Å", "log10_prefactor": 16.4}, {"step": "NH2N* → NHN* + H*", "times": "7", "rev-vdW-DF2": [-0.84, 0.67, 7.5, 8.5, 9.2], "r²SCAN+rVV10": [-0.93, 0.68, 7.5, 8.4, 9.1], "optB88-vdW": [-0.81, 0.71, 7.1, 8.2, 8.9], "RPBE": [-0.81, 0.74, 6.8, 7.9, 8.7], "bonds_at_the_saddle": "N–H 1.41 Å", "log10_prefactor": 14.4}, {"step": "NHN* → NH* + N*", "times": "7", "rev-vdW-DF2": [-1.22, 0.3, 10.3, 10.8, 11.2], "r²SCAN+rVV10": [-1.31, 0.33, 10.0, 10.5, 10.9], "optB88-vdW": [-1.24, 0.29, 10.4, 10.9, 11.2], "RPBE": [-1.35, 0.3, 10.3, 10.8, 11.2], "bonds_at_the_saddle": "N–N 1.78 Å", "log10_prefactor": 13.5}, {"step": "NH* → H* + N*", "times": "7", "rev-vdW-DF2": [-0.24, 1.06, 3.2, 5.0, 6.2], "r²SCAN+rVV10": [-0.35, 1.07, 3.2, 4.9, 6.2], "optB88-vdW": [-0.27, 1.06, 3.2, 4.9, 6.2], "RPBE": [-0.24, 1.09, 2.9, 4.7, 5.9], "bonds_at_the_saddle": "N–H 1.45 Å", "log10_prefactor": 14.3}, {"step": "CHC* → CH* + C*", "times": "6", "rev-vdW-DF2": [0.14, 1.33, -1.0, 1.4, 3.1], "r²SCAN+rVV10": [0.06, 1.33, -1.0, 1.4, 3.1], "optB88-vdW": [0.26, 1.32, -0.9, 1.5, 3.2], "RPBE": [0.22, 1.32, -0.9, 1.5, 3.2], "bonds_at_the_saddle": "C–C 2.31 Å", "log10_prefactor": 13.1}, {"step": "CH* → C* + H*", "times": "8", "rev-vdW-DF2": [-0.01, 0.87, 5.1, 6.5, 7.5], "r²SCAN+rVV10": [-0.07, 0.88, 5.0, 6.5, 7.5], "optB88-vdW": [0.03, 0.93, 4.4, 6.0, 7.1], "RPBE": [0.01, 0.92, 4.6, 6.1, 7.2], "bonds_at_the_saddle": "C–H 1.57 Å", "log10_prefactor": 14.2}, {"step": "C2* + H* → CHC*", "times": "4", "rev-vdW-DF2": [0.01, 0.75, 5.2, 6.5, 7.5], "r²SCAN+rVV10": [0.11, 0.81, 4.5, 6.0, 7.1], "optB88-vdW": [-0.04, 0.78, 4.9, 6.3, 7.3], "RPBE": [-0.05, 0.76, 5.0, 6.4, 7.5], "bonds_at_the_saddle": "C–H 1.53 Å", "log10_prefactor": 13.1}, {"step": "C* + N* → CN*", "times": "14", "rev-vdW-DF2": [0.02, 1.43, -2.2, 0.5, 2.4], "r²SCAN+rVV10": [0.12, 1.58, -3.7, -0.8, 1.3], "optB88-vdW": [-0.02, 1.38, -1.6, 1.0, 2.8], "RPBE": [0.02, 1.41, -1.9, 0.7, 2.5], "bonds_at_the_saddle": "C–N 2.04 Å", "log10_prefactor": 13.1}, {"step": "CN* + H* → HCN*", "times": "14", "rev-vdW-DF2": [0.41, 0.75, 5.1, 6.5, 7.5], "r²SCAN+rVV10": [0.48, 0.79, 4.7, 6.2, 7.2], "optB88-vdW": [0.4, 0.78, 4.8, 6.2, 7.2], "RPBE": [0.46, 0.76, 5.0, 6.4, 7.4], "bonds_at_the_saddle": "C–H 1.50 Å", "log10_prefactor": 13.1}, {"step": "HCN* → HCN(g)", "times": "14", "rev-vdW-DF2": [2.68, 2.68, -11.1, -6.2, -2.7], "r²SCAN+rVV10": [2.94, 2.94, -13.8, -8.4, -4.7], "optB88-vdW": [2.5, 2.5, -9.2, -4.6, -1.4], "RPBE": [1.76, 1.76, -1.3, 1.9, 4.2], "log10_prefactor": 17.4}, {"step": "2 H* → H2*, with no saddle by assumption", "times": "9", "values": "as above"}, {"step": "H2* → H2(g)", "times": "9", "values": "as above"}]}]}, "competing_reactions": {"fastest_steps_of_each_reactant_and_ligand": {"Ru(EtCp)2*": [{"step": "Ru(EtCp)2* → Ru(EtCp)* + (EtCp)*", "values": "as above"}, {"step": "Ru(EtCp)2* → Ru(cyclo[C(CH2CH3)CCHCHCH])(EtCp)* + H*", "rev-vdW-DF2": [-2.31, 0.56, 6.9, 7.9, 8.6], "r²SCAN+rVV10": [-2.35, 0.62, 6.3, 7.4, 8.2], "optB88-vdW": [-2.32, 0.45, 8.1, 8.9, 9.4], "RPBE": [-2.36, 0.01, 12.7, 12.7, 12.7], "bonds_at_the_saddle": "C–H 1.42 Å", "log10_prefactor": 12.8}, {"step": "Ru(EtCp)2* + H* → Ru(EtCp)* + EtCpH*", "note": "Its top is the highest of several saddles.", "rev-vdW-DF2": [-2.0, 1.12, -0.7, 1.5, 3.1], "r²SCAN+rVV10": [-2.05, 1.33, -3.0, -0.4, 1.5], "optB88-vdW": [-2.13, 1.05, 0.1, 2.1, 3.6], "RPBE": [-2.37, 0.99, 0.7, 2.7, 4.1], "bonds_at_the_saddle": "Ru–C 2.19 Å, C–H 1.40 Å", "log10_prefactor": 11.4}, {"step": "Ru(EtCp)2* → Ru(EtCp)2(g)", "rev-vdW-DF2": [3.07, 3.07, -16.8, -10.9, -6.7], "r²SCAN+rVV10": [3.64, 3.64, -22.9, -15.9, -11.0], "optB88-vdW": [2.86, 2.86, -14.6, -9.0, -5.1], "RPBE": [-0.29, 0.0, 13.0, 13.1, 13.1], "log10_prefactor": 16.1}], "N2H4*": [{"step": "N2H4* → 2 NH2*", "rev-vdW-DF2": [-2.42, 0.3, 10.9, 11.3, 11.7], "r²SCAN+rVV10": [-2.54, 0.39, 9.9, 10.6, 11.0], "optB88-vdW": [-2.46, 0.26, 11.3, 11.7, 12.0], "RPBE": [-2.49, 0.27, 11.2, 11.6, 11.9], "bonds_at_the_saddle": "N–N 1.81 Å", "log10_prefactor": 14.0}, {"step": "N2H4* → NH2NH* + H*", "values": "as above"}, {"step": "N2H4* → N2H4(g)", "rev-vdW-DF2": [2.04, 2.04, -4.1, -0.5, 2.0], "r²SCAN+rVV10": [2.25, 2.25, -6.2, -2.2, 0.5], "optB88-vdW": [2.0, 2.0, -3.6, -0.1, 2.4], "RPBE": [1.19, 1.19, 5.0, 7.0, 8.4], "log10_prefactor": 17.5}], "(EtCp)*": [{"step": "(EtCp)* → cyclo[C(CH2CH3)CCHCHCH]* + H*", "values": "as above"}]}, "the_precursor_alone": {"about": "One dose and purge of the precursor on the clean face at 400 °C, in rev-vdW-DF2's simulation.", "gases_given_off_less_taken_up_per_nm2": {"H2(g)": 9.8, "Ru(EtCp)2(g)": -1.4}, "left_on_each_nm2": {"C2*": 3.8, "CCHCHCC*": 2.2, "CHCHC*": 0.061}, "one_of_its_routes": "Ru(EtCp)2(g) → Ru(s) + 2 CCHCHCC* + 7 H2(g) + 2 C2*", "steps": [{"step": "Ru(EtCp)2(g) → Ru(EtCp)2*", "values": "as above"}, {"step": "Ru(EtCp)2* → Ru(EtCp)* + (EtCp)*", "values": "as above"}, {"step": "Ru(EtCp)* → Ru(cyclo[C(CH2CH3)CCHCHCH])* + H*", "values": "as above"}, {"step": "Ru(cyclo[C(CH2CH3)CCHCHCH])* → Ru* + cyclo[C(CH2CH3)CCHCHCH]*", "values": "as above"}, {"step": "(EtCp)* → cyclo[C(CH2CH3)CCHCHCH]* + H*", "values": "as above"}, {"step": "cyclo[C(CH2CH3)CCHCHCH]* → cyclo[C(CHCH3)CCHCHCH]* + H*", "times": "2", "values": "as above"}, {"step": "cyclo[C(CHCH3)CCHCHCH]* → cyclo[C(CHCH2)CCHCHCH]* + H*", "times": "2", "values": "as above"}, {"step": "cyclo[C(CHCH2)CCHCHCH]* → cyclo[C(CHCH2)CCCHCH]* + H*", "times": "2", "values": "as above"}, {"step": "cyclo[C(CHCH2)CCCHCH]* → cyclo[C(CHCH)CCCHCH]* + H*", "times": "2", "values": "as above"}, {"step": "cyclo[C(CHCH)CCCHCH]* → cyclo[C(CHC)CCCHCH]* + H*", "times": "2", "values": "as above"}, {"step": "cyclo[C(CHC)CCCHCH]* → cyclo[CCCCHCH]* + CHC*", "times": "2", "values": "as above"}, {"step": "cyclo[CCCCHCH]* → CCHCHCC*", "times": "2", "values": "as above"}, {"step": "CHC* → C2* + H*", "times": "2", "values": "as above"}, {"step": "2 H* → H2*, with no saddle by assumption", "times": "7", "values": "as above"}, {"step": "H2* → H2(g)", "times": "7", "values": "as above"}, {"step": "Ru* → Ru(s)", "values": "as above"}]}, "by_thermodynamics": {"about": "Each reactant's most favourable overall reaction by itself or with the film, whatever its rate, among the calculated solids and this network's gases, by rev-vdW-DF2's free energy at 300 °C.", "Ru(EtCp)2": {"reaction": "Ru(EtCp)2(g) → Ru(s) + 19/2 C(s) + 9/2 CH4(g)", "electronic energy, and free energy at 200, 300 and 400 °C with each gas at 1 bar, in eV": {"rev-vdW-DF2": [-4.77, -7.06, -7.48, -7.89], "r²SCAN+rVV10": [-4.83, -7.13, -7.55, -7.95], "optB88-vdW": [-4.96, -7.26, -7.68, -8.08], "RPBE": [-3.83, -6.12, -6.54, -6.95]}, "agreement": "The functionals agree on the sign at 300 °C, where they differ by up to 1.14 eV, or 16% of its mean size."}, "N2H4": {"reaction": "N2H4(g) → 2 H2(g) + N2(g)", "electronic energy, and free energy at 200, 300 and 400 °C with each gas at 1 bar, in eV": {"rev-vdW-DF2": [-0.21, -1.88, -2.13, -2.38], "r²SCAN+rVV10": [-0.06, -1.73, -1.98, -2.23], "optB88-vdW": [-0.34, -2.0, -2.25, -2.51], "RPBE": [-0.4, -2.07, -2.32, -2.57]}, "agreement": "The functionals agree on the sign at 300 °C, where they differ by up to 0.34 eV, or 16% of its mean size."}}, "decomposition_in_the_gas": {"method": "Single points in Gaussian bases in our DFT code, on PBE0-D3(BJ) structures, for the single steps that a search with the learned potential OrbMol-v2 found likeliest. Saddles have transition-state theory's rates, and bonds that break without one a ceiling, from rejoining at every collision. The rates are for 10 Pa of the vapour in 100 Pa of N2, and are forward ones alone, so less is lost where the products rejoin. Surfaces, chains and routes of several steps aren't counted, and can be far faster. Against 5 measured rates of silanes' and aluminium alkyls' eliminations at high pressure, the rates were off by a mean factor of 18.1 in ωB97M-V, 19.8 in PBE0-D3(BJ) and 86.0 in r²SCAN-D4. As free-energy barriers, in ωB97M-V, 8 differences between them of over 0.2 eV (0.68 on average) were 29% off, and 100% had the right sign. So ωB97M-V missed our pass mark (tenfold, with differences under 50% off and 85% right in sign). No transition metal's rate was checked, nor the slowing at low pressure. These rates aren't in the simulation.", "Ru(EtCp)2": {"fastest_at_400_°C": "Ru(EtCp)2 → Ru(cyclo[C(CH2)CHCHCHCH])(EtCp) + CH3", "log10 of a ceiling on the calculated channels' forward rate per second at 200, 300 and 400 °C": {"ωB97M-V": [-18.3, -11.7, -7.0], "PBE0-D3(BJ)": [-16.8, -10.4, -5.9], "r²SCAN-D4": [-13.3, -7.5, -3.5], "ωB97M(2)": [-18.6, -11.9, -7.2], "CCSD(T)": [-17.8, -11.2, -6.6]}}, "N2H4": {"fastest_at_400_°C": "N2H4 → 2 NH2", "doubts": ["The total lacks N2H4 → NHNH + H2, which has no rate but may be faster."], "log10 of a ceiling on the calculated channels' forward rate per second at 200, 300 and 400 °C": {"ωB97M-V": [-16.7, -11.6, -8.0], "PBE0-D3(BJ)": [-16.1, -11.1, -7.6], "r²SCAN-D4": [-13.5, -9.0, -5.9], "ωB97M(2)": [-16.8, -11.7, -8.1], "CCSD(T)": [-15.6, -10.7, -7.3]}}}}, "simulated_growth": {"about": "Simulated every 25 °C. Growth is the metal's atoms a nm² in the last cycle, and counts from 0.15. It's unlimited, as in chemical vapour deposition, if it's over 30 or if a dose of the precursor by itself still deposits over a quarter as much after 200 to 1,900 s of it, on the shared steps, which lack any traps or routes that this cycle's add. That deposit may then still be changing, by tenfold or more. What one reactant deposits otherwise is named at about that share, and etching is a net loss of the metal. Such rates assume an endless supply of gas. Self-limited growth needn't be saturated, since the cycle may clear the residues that stop a reactant by itself. A window is where growth is self-limited, the metal's share of the deposit is within 9 at.% of the film's, the precursor doesn't go on depositing with its residues, and no foreign solid is named. One is named only if it's favoured at the end of every dose (in unlimited growth, of the precursor's), among the elements and the incomplete set of compounds, nearly all binary, that were calculated. The face also has to hold over one atom a nm² of each of its foreign elements, even if only in whole ligands, so a solid may be favoured within a window too. Of several, the one that gains most for each of its atoms is named, though another may be more stable. Where the cycles swing, and no solid passes that test in all of them, one that passes it in over half of them is named. All four functionals put every checked deposition from a halide, a carbonyl or RuO4 too far uphill, by about half of its enthalpy's mean size, so a lack of growth, or etching, may be false even where they agree.", "doubt": "In the model all sites are alike, and each fragment and top has the best place that was found, so on this face every site can act as the step's edge, and the terraces have no paths of their own. As the precursor lands, a ligand already lets go of much of its hold on the metal, so its binding includes that, and its first barriers aren't those of the whole molecule. Whether a search finds such a form is partly chance, and can make similar precursors' binding differ by over 2 eV. The precursor's carbon has no sink in the model's main runs, so any that stays shuts the face, and limits the growth by assumption. A lack of deposition by the precursor alone, or a window's upper end, is therefore no sign that it's stable. In the other limit, if its carbon can also become graphite with no barrier, which may be too easy, the precursor alone first goes on depositing at 300 °C in rev-vdW-DF2. Only bare C atoms and chains become graphite, so any other fragments can jam the face, and delay that by over 100 K.", "rev-vdW-DF2": {"outcomes": {"50 to 75 °C": "no growth of Ru", "100 to 400 °C": "no growth of Ru, with solid C favoured", "425 to 650 °C": "self-limited growth"}, "°C": [100, 150, 200, 250, 300, 350, 400], "Ru in a cycle": [0, 0, 0, 0, 0, 0.03, 0.11], "Ru from the precursor alone, with no sink for its carbon": [0, 0, 0, 0, 0, 0, 0], "Ru from the precursor alone, if its residues can form solids, and its carbon graphite, with no barrier": [0, 0.015, 0, 0, 0.65, 3.2, 7.6], "C left in broken ligands by its first dose": [20, 21, 21, 21, 20, 20, 19], "at_400_°C_where_the_cycles_give_no_growth": {"left_on_each_nm2": {"C2*": 7.9, "N*": 0.68, "CCHCHCC*": 0.074}, "most_limiting_step": "CHC* → CH* + C*, in the dose and purge of N2H4. Its barrier on the bare face is 1.33 eV. Made ten times faster both ways, it raises the growth a few cycles later from 0.11 to 0.98, the most of 44 tried that pile up no residue. Over the last 20 of 200 more cycles the mean growth is 0.98 with that haste, and 0.11 without."}}, "r²SCAN+rVV10": {"outcomes": {"50 to 100 °C": "no growth of Ru", "125 to 400 °C": "no growth of Ru, with solid C favoured", "425 °C": "self-limited growth, with solid C favoured", "450 to 650 °C": "self-limited growth"}, "°C": [100, 150, 200, 250, 300, 350, 400], "Ru in a cycle": [0, 0, 0, 0, 0, 0.019, 0.098], "Ru from the precursor alone, with no sink for its carbon": [0, 0, 0, 0, 0, 0, 0], "Ru from the precursor alone, if its residues can form solids, and its carbon graphite, with no barrier": [0, 0, 0.021, 0, 0, 0.41, 3.1], "C left in broken ligands by its first dose": [10, 20, 21, 21, 21, 20, 20], "at_400_°C_where_the_cycles_give_no_growth": {"left_on_each_nm2": {"C2*": 7.4, "N*": 1.1, "CCHCHCC*": 0.27, "CHCHC*": 0.12}, "most_limiting_step": "CHC* → CH* + C*, in the dose and purge of N2H4. Its barrier on the bare face is 1.33 eV. Made ten times faster both ways, it raises the growth a few cycles later from 0.098 to 0.5, the most of 44 tried that pile up no residue. Over the last 20 of 200 more cycles the mean growth is 0.49 with that haste, and 0.098 without."}}, "optB88-vdW": {"outcomes": {"50 to 75 °C": "no growth of Ru", "100 to 375 °C": "no growth of Ru, with solid C favoured", "400 to 650 °C": "self-limited growth"}, "°C": [100, 150, 200, 250, 300, 350, 400], "Ru in a cycle": [0, 0, 0, 0, 0.0075, 0.069, 0.23], "Ru from the precursor alone, with no sink for its carbon": [0, 0, 0, 0, 0, 0, 0], "Ru from the precursor alone, if its residues can form solids, and its carbon graphite, with no barrier": [0, 0, 0, 0, 1.7, 3.0, 5.0], "C left in broken ligands by its first dose": [19, 21, 21, 21, 21, 20, 19], "at_375_°C_where_the_cycles_give_no_growth": {"left_on_each_nm2": {"C2*": 7.0, "N*": 0.8, "CCHCHCC*": 0.37, "CHCHC*": 0.097}, "most_limiting_step": "CHC* → CH* + C*, in the dose and purge of N2H4. Its barrier on the bare face is 1.32 eV. Made ten times faster both ways, it raises the growth a few cycles later from 0.12 to 0.82, the most of 41 tried that pile up no residue. Over the last 20 of 200 more cycles the mean growth is 0.8 with that haste, and 0.12 without."}}, "RPBE": {"outcomes": {"50 to 125 °C": "no growth of Ru", "150 to 225 °C": "no growth of Ru, with solid C favoured", "250 to 450 °C": "no growth of Ru", "475 to 650 °C": "self-limited growth"}, "°C": [100, 150, 200, 250, 300, 350, 400], "Ru in a cycle": [0.0063, 0, 0, 0, 0, 0, 0.089], "Ru from the precursor alone, with no sink for its carbon": [0.013, 0, 0, 0, 0, 0, 0], "Ru from the precursor alone, if its residues can form solids, and its carbon graphite, with no barrier": [0.013, 0.011, 0.019, 0.03, 0.045, 0.064, 0.088], "still_changing_in_the_last_cycle": "150 °C", "C left in broken ligands by its first dose": [0.27, 0.55, 0.74, 0.99, 1.3, 1.5, 1.7], "at_400_°C_where_the_cycles_give_no_growth": {"left_on_each_nm2": {"N*": 0.86, "C*": 0.47, "C2*": 0.21, "CN*": 0.17}, "most_limiting_step": "Ru(EtCp)2* → Ru(cyclo[C(CH2CH3)CCHCHCH])(EtCp)* + H*, in the dose and purge of Ru(EtCp)2. Its barrier on the bare face is 0.01 eV. Made ten times faster both ways, it raises the growth a few cycles later from 0.089 to 0.19, the most of 40 tried that pile up no residue. Over the last 20 of 200 more cycles the mean growth is 0.19 with that haste, and 0.089 without."}}, "rev-vdW-DF2, if every adsorbate crowds every other": {"50 °C": "no growth of Ru", "75 to 450 °C": "no growth of Ru, with solid C favoured", "475 °C": "self-limited growth, with solid C favoured", "500 to 650 °C": "self-limited growth"}}, "one_simulated_cycle": {"about": "Cycle 6 of rev-vdW-DF2's simulation at 425 °C, on each nm². Only the largest amounts are given.", "doses": [{"dose": "Ru(EtCp)2", "gases_given_off_less_taken_up": {"H2(g)": 2.4, "Ru(EtCp)2(g)": -0.3, "N2(g)": 0.089}, "left_after_its_purge": {"C2*": 8.2, "N*": 0.32, "CCHCHCC*": 0.28}}, {"dose": "N2H4", "gases_given_off_less_taken_up": {"H2(g)": 35000000, "N2H4(g)": -18000000, "N2(g)": 18000000, "NH3(g)": 70000, "HCN(g)": 4.1, "C2H4(g)": 0.071, "NHNH(g)": 0.067}, "left_after_its_purge": {"C2*": 6.8, "N*": 0.5}}]}, "simulated_window_up_to_400_°C": {"rev-vdW-DF2": "none", "r²SCAN+rVV10": "none", "optB88-vdW": "400 °C", "RPBE": "none", "agreement": "The functionals disagree on whether there is one.", "rev-vdW-DF2, if every adsorbate crowds every other": "none", "what the precursor's own deposition leaves of each window if its carbon can also become graphite with no barrier": {"optB88-vdW": "none"}, "solids_within_a_cycle": "At 425 °C rev-vdW-DF2 favours solid C after Ru(EtCp)2, by 0.43 eV an atom. The model keeps such atoms on top, for another dose to remove, so a real film may be less pure, or that solid."}}